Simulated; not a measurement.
{"formula": "SrAl2Cl8", "space_group": "P2/c", "property": "Bader charges", "method": {"name": "r²SCAN+rVV10, with Bader's analysis of the density", "program": "our DFT code", "known_error": "In our tests on over 100 crystals, our DFT code's and VASP's mean charges of an element differed by 0.01 e in the median, and by about 0.3 e at most, in perchlorates, where our DFT code's match a calculation with all the electrons."}, "notes": ["A Bader charge is not an oxidation state: in a salt it's usually smaller, and in an alloy it also counts how the atoms share the space.", "Our own script averages the atoms' charges, and gives any maximum of the density on a bond between two like atoms of a non-metal or metalloid to those atoms.", "The remaining notes are on the crystal's structure and ground state.", "The gap of a halide in r²SCAN+rVV10 is typically 25 to 35% too narrow, by our tests."], "values": {"mean_charges_e": {"Sr": 1.66, "Al": 2.46, "Cl": -0.82}, "mean_basin_volumes_Å3": {"Sr": 18.6, "Al": 4.5, "Cl": 33.3}}, "structure": {"cell": {"a": 6.709, "b": 6.959, "c": 12.832, "beta": 92.23}, "sites": [["Sr", "2e", 0, 0.1703, 0.25], ["Al", "4g", 0.182, 0.2564, 0.9139], ["Cl", "4g", 0.1222, 0.171, 0.6175], ["Cl", "4g", 0.2654, 0.4935, 0.3279], ["Cl", "4g", 0.235, 0.3273, 0.0754], ["Cl", "4g", 0.3521, 0.0107, 0.8676]], "relaxed_in": "r²SCAN+rVV10", "starting_structure": "a calculated one from the Materials Project"}, "ground_state": {"method": "r²SCAN+rVV10", "program": "our DFT code", "energy_above_hull_meV_per_atom": 0, "magnetic_order": "none"}, "run_times": {"this_property": ["Our DFT code, r²SCAN+rVV10 single point with Bader charges (22 atoms, 64 k-points): 22 s on 16 vCPUs (AMD EPYC)."]}}